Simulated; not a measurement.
{"formula": "Nb2TeO8", "space_group": "C2/m", "property": "dielectric response", "method": {"name": "r²SCAN perturbation theory, at 0 K", "program": "dft", "known_error": "In our tests against measurements, in r²SCAN, electronic permittivities under 5, in transition metals' compounds, were typically 10% off (4 crystals), and static ones under 20 were 4% off (85, mostly measured at room temperature)."}, "notes": ["The indices and the reflectance, at normal incidence, hold well below the gap and above the vibrations, and the polarisability is by Clausius and Mossotti's relation. A single permittivity is a mean over directions, and the single index and the reflectance follow from the mean electronic permittivity. The principal indices are listed lowest first, and the birefringence is their spread.", "Tensors have x along a and y in the plane of a and b, and a Born tensor is that of the atom at its site's listed position, with a row for each direction of the field. An element's sites are numbered in the structure's order.", "The listed frequencies are harmonic, at Γ and transverse, with each degenerate set given once. Stability away from Γ wasn't calculated.", "The values leave out spin–orbit coupling.", "The remaining notes are on the crystal's structure and ground state.", "The gap in r²SCAN is typically 20 to 30% too narrow, by our tests."], "caution": "Some of these results are doubtful; see the notes after them.", "values": {"static_permittivity": 13.3, "electronic_permittivity": 4.0, "ionic_permittivity": 9.28, "refractive_index": 2.0, "principal_refractive_indices": [1.866, 2.001, 2.129], "birefringence": 0.263, "reflectance_below_the_gap": 0.111, "electronic_polarisability_Å3_per_formula_unit": 18.6, "static_permittivity_tensor": [[14.6, 0, 6.4], [0, 11.9, 0], [6.4, 0, 13.4]], "electronic_permittivity_tensor": [[4.06, 0, 0.52], [0, 4.0, 0], [0.52, 0, 3.96]], "born_charges_e": [{"site": "Nb", "mean": 5.38, "tensor": [[5.73, 0, 0.63], [0, 5.1, 0], [2.09, 0, 5.3]]}, {"site": "Te", "mean": 7.29, "tensor": [[7.01, 0, 1.68], [0, 8.24, 0], [-0.99, 0, 6.63]]}, {"site": "O1", "mean": -2.48, "tensor": [[-4.32, 0, -1.29], [0, -1.44, 0], [-1.32, 0, -1.69]]}, {"site": "O2", "mean": -1.84, "tensor": [[-1.88, 0, -0.74], [0, -0.61, 0], [-1.13, 0, -3.04]]}, {"site": "O3", "mean": -2.35, "tensor": [[-1.52, -0.75, 0.28], [-0.84, -3.59, 1.45], [0.42, 1.53, -1.94]]}], "infrared_active_frequencies_cm-1": [183, 189, 217, 239, 260, 285, 354, 363, 405, 409, 459, 707, 744, 747, 913], "permittivity_that_each_adds": [0.82, 0.03, 0.94, 0.05, 2.69, 1.74, 0.63, 0.07, 0.34, 0.0, 0.15, 0.6, 0.73, 0.47, 0.02], "other_optical_frequencies_cm-1": [10, 159, 193, 210, 242, 267, 306, 368, 419, 438, 508, 633, 667, 776, 941], "highest_polar_longitudinal_frequency_cm-1": 952}, "structure": {"cell": {"a": 9.078, "b": 6.009, "c": 5.755, "beta": 96.58}, "sites": [["Nb", "4i", 0.3725, 0, 0.3023], ["Te", "2a", 0, 0, 0], ["O", "4i", 0.1589, 0, 0.2449], ["O", "4i", 0.3928, 0, 0.6188], ["O", "8j", 0.1013, 0.2223, 0.8427]], "relaxed_in": "r²SCAN", "starting_structure": "a calculated one from the Alexandria database"}, "ground_state": {"method": "r²SCAN", "program": "dft", "energy_above_hull_meV_per_atom": 65, "magnetic_order": "none"}, "notes_on_the_results": {"notes": ["Of the 9.28 that the ions add to the mean permittivity, 2.69 comes from the vibration at 260 cm⁻¹ (kinetic energy 82% O and 11% Te), 1.74 from that at 285 cm⁻¹ (77% O and 20% Te) and 0.94 from that at 217 cm⁻¹ (39% O, 37% Nb and 24% Te). The lowest vibration that adds 0.1 or more is at 183 cm⁻¹ (41% O, 33% Nb and 25% Te), and adds 0.82. The polar vibrations' mean frequency, weighted by what each adds and taken over inverse squares, is 279 cm⁻¹.", "The lowest optical vibration's kinetic energy is 86% O and 14% Nb, and the highest one's 98% O.", "The lowest frequency is too near zero to tell whether the crystal would distort, since for such a vibration a real one under 20 cm⁻¹ can't be told from an imaginary one.", "The structure's symmetry forbids piezoelectricity."]}, "run_times": {"this_property": ["r²SCAN DFPT Γ-point phonons, permittivity and Born charges with their ground state (11 atoms, 5×5×5 k-mesh, further k-points of its own for the field's response): 40 s on 16 vCPUs (Intel Xeon)."]}}